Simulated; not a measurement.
{"formula": "MgNiSb", "space_group": "Pnma", "property": "Mössbauer parameters", "of": {"nucleus": "121Sb"}, "method": {"name": "r²SCAN", "program": "dft", "known_error": "In our tests its isomer shifts missed 16 measured ones by 0.5 mm/s on average, and its quadrupole couplings missed 83 measured ones of various elements, three of them Sb's, by 10% in the median."}, "notes": ["The parameters are for atoms at rest. Velocities are for the γ ray of 37.13 keV. The coupling is eQVzz, for the ground level's tabulated quadrupole moment Q of −543 mb (Stone, IAEA, INDC(NDS)-0833, 2021).", "The isomer shift is against InSb, from the density at the nucleus by a straight line that is fitted to the measured shifts of 16 sites. In our tests that line put InSb itself at +0.47 mm/s, and not at zero. How well it ranks similar crystals hasn't been tested.", "Spin–orbit coupling is left out, which can move the gradients at and beside Sb. In our tests it moved some heavy elements' by next to nothing, and Bi's in Bi₂Se₃ by over half."], "values": {"sites": {"Sb": {"isomer_shift_mm_per_s": 1.8, "quadrupole_coupling_mm_per_s": 1.83, "Vzz_1e21_V_per_m2": -4.18, "asymmetry": 0.23, "Vzz_axis": "at 12° to its shortest bond (to Ni)"}}}, "structure": {"cell": {"a": 7.421, "b": 4.188, "c": 7.015}, "sites": [["Mg", "4c", 0.0045, 0.25, 0.2099], ["Ni", "4c", 0.3968, 0.25, 0.9327], ["Sb", "4c", 0.2395, 0.25, 0.5962]], "relaxed_in": "r²SCAN", "starting_structure": "a calculated one from the Open Quantum Materials Database"}, "ground_state": {"method": "r²SCAN", "program": "dft", "energy_above_hull_meV_per_atom": 108, "magnetic_order": "none"}, "notes_on_the_results": {"notes": ["By Löwdin's projections, Sb's valence shell holds 1.73 s and 4.34 p electrons, of which the p orbital along the axis of Vzz holds 1.49 electrons, and the two across it 1.43 each on average. These counts move charge from anions to cations, so they compare only between sites with like neighbours, and to about 0.03 electron. In our tests an imbalance of under 0.2 electron followed the gradient poorly. In a few test crystals an s electron was worth about −19 mm/s of shift, and a p electron +1.", "The remaining notes are on the crystal's structure and ground state.", "The crystal lies 108 meV per atom above another structure of this formula, one from the Materials Project in space group F-43m."]}, "run_times": {"this_property": ["r²SCAN single point with electric field gradients (12 atoms, 910 k-points): 29 s on 16 vCPUs (Intel Xeon).", "r²SCAN single point with electric field gradients (12 atoms, 400 k-points): 59 s on 4 vCPUs (Intel Xeon).", "r²SCAN single point (12 atoms, 400 k-points): 99 s on 4 vCPUs (Intel Xeon).", "Together these used 18 vCPU-minutes."]}}